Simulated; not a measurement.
{"formula": "Mo2C", "space_group": "P-3m1", "property": "Raman spectrum", "method": {"name": "harmonic modes at Γ, from force constants by perturbation theory in r²SCAN", "program": "The DFT code, with our own scripts for the modes and their symmetries", "known_error": "In our tests on 8 metals, half of 23 measured Raman lines were met within 2.1%, but three were 13 to 15% off."}, "notes": ["The lines' areas aren't calculated.", "The k-points can move a metal's low modes far: in our tests a denser mesh raised one by half in one metal, and made a large imaginary one real in another."], "caution": "Some of these results are doubtful; see the notes after them.", "values": {"lines_allowed_by_symmetry": 2, "strongest_line_cm-1": null, "strongest_line_percent_of_area": null, "strongest_line_efficiency_1e-9_per_cm_per_sr": null, "total_efficiency_1e-9_per_cm_per_sr": null, "lines": [{"frequency_cm-1": 179, "symmetry": "Eg", "kinetic_energy_and_motion": "Mo 100%"}, {"frequency_cm-1": 294, "symmetry": "A1g", "kinetic_energy_and_motion": "Mo 100%"}], "optical_modes_by_where_symmetry_allows_them": {"Raman": "A1g + Eg", "infrared": "A2u + Eu"}}, "structure": {"cell": {"a": 3.052, "c": 4.645}, "sites": [["Mo", "2d", "1/3", "2/3", 0.2505], ["C", "1a", 0, 0, 0]], "relaxed_in": "r²SCAN", "starting_structure": "a calculated one from the Materials Project"}, "ground_state": {"method": "r²SCAN", "program": "dft", "energy_above_hull_meV_per_atom": 66, "magnetic_order": "none"}, "notes_on_the_results": {"notes": ["In r²SCAN the crystal has no gap, so any laser would be in resonance.", "A separate calculation of its harmonic spectrum, by frozen waves, found no imaginary mode at its own wavevectors.", "The remaining notes are on the crystal's structure and ground state.", "The crystal lies 66 meV per atom above another structure of this formula, one from the Materials Project in space group Pbcn."]}, "run_times": {"this_property": ["r²SCAN DFPT Γ-point phonons with their ground state (3 atoms, 6,174 k-points): 98 s on 16 vCPUs (AMD EPYC)."]}}